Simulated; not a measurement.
{"formula": "Zr4Cr4Si7", "space_group": "I4/mmm", "property": "relaxed structure and formation energy", "method": {"name": "r²SCAN", "program": "dft", "known_error": "On magnetic metals in our tests, it missed measured formation enthalpies by 0.08 eV per atom and volumes by 2% on average. Its competing phases and elements may have used one too. Put on one zero, their energies agreed within 0.13 meV per atom in nine of ten, but about one magnetic run in fifty ended in another state."}, "notes": ["A learned potential took the relaxation's first steps, and DFT finished it. No distortion of lower symmetry was looked for, except any that an order of spins or orbitals brings, so the crystal may be unstable against one.", "The hull is built from a list of measured and predicted phases of these elements, in the same method. Most of those were relaxed by a learned potential and then loosely by DFT, which in a few left the potential's cell as it was.", "In our tests the cohesive energies of 22 transition metals missed by 0.4 eV per atom on average, and a compound carries its elements' errors in proportion.", "The states at the Fermi level are averaged over about 0.1 eV.", "A label such as Zr1 counts that element's sites, in the structure's order.", "The formation energy is relative to ω-Zr (lower in r²SCAN than its usual form), antiferromagnetic bcc Cr and diamond Si.", "Our list of phases has no other structure of this formula, so none was compared.", "r²SCAN puts the magnetic metals Cr, Fe and Co too low in energy beside many of their compounds, so one that has been made can seem unstable, most of all where that element is among its competing phases. In our tests, the formation energies of CoSb, Co₂P, Zr₂Co, HfCo₂, FeGe, FeSi and Cr₃Si lay about 0.1 to 0.2 eV per atom above measured ones, but those of Pt's alloys with Cr or Fe (CrPt₃, FePt, FePt₃ and Fe₃Pt) lay about as far below.", "r²SCAN can give a metal moments that are too large, or that the real one lacks, and can choose the wrong order."], "structure": {"cell": {"a": 13.378, "c": 5.129}, "sites": [["Zr", "8h", 0.3636, 0.3636, 0], ["Zr", "8i", 0.1944, 0, 0], ["Cr", "16k", 0.1479, 0.6479, 0.25], ["Si", "4e", 0, 0, 0.2494], ["Si", "8h", 0.2056, 0.2056, 0], ["Si", "8i", 0.4113, 0, 0], ["Si", "8j", 0.2115, 0.5, 0]], "relaxed_in": "r²SCAN", "before_relaxation": {"source": "a calculated one from the Materials Cloud three-dimensional crystals database, as copied in the data set Massive Atomic Diversity", "space_group": "I4/mmm", "cell": {"a": 13.216, "c": 5.019}, "sites": [["Zr", "8h", 0.3614, 0.3614, 0], ["Zr", "8i", 0.1971, 0, 0], ["Cr", "16k", 0.1476, 0.6476, 0.25], ["Si", "4e", 0, 0, 0.2495], ["Si", "8h", 0.2093, 0.2093, 0], ["Si", "8i", 0.4088, 0, 0], ["Si", "8j", 0.2055, 0.5, 0]]}}, "values": {"formation_energy_eV_per_atom": -0.602, "energy_above_hull_meV_per_atom": 26, "cohesive_energy_eV_per_atom": 5.23, "band_gap_eV": 0.0, "states_at_fermi_level_per_eV_per_atom": 0.51, "unenhanced_sommerfeld_coefficient_mJ_per_K2_per_mol_of_atoms": 1.2, "density_g_per_cm3": 5.57, "volume_Å3_per_atom": 15.3, "magnetic_order": "antiferromagnetic", "kind_of_order_is_decided_in_this_method": true, "net_moment_μB_per_formula_unit": 0.0, "dimensions_of_bonding": 3, "is_polar": false, "nearest_neighbours_Å": {"Si–Si": 2.37, "Cr–Si": 2.47, "Zr–Si": 2.73}, "neighbours": {"Zr1 and Zr2": "7 Si at 2.73 to 2.99 Å, 4 Cr at 3.16 Å and 6 Zr (4 at 3.24 and 2 at 3.65 to 3.68 Å)", "Cr": "6 Si (2 at 2.47, 2 at 2.49 and 2 at 2.51 Å), 2 Cr at 2.56 Å and 4 Zr at 3.16 Å [distorted icosahedron]", "Si1": "2 Si at 2.56 and 2.57 Å (180° apart) and 8 Zr (4 at 2.88 and 4 at 2.90 Å)", "Si2": "4 Cr at 2.47 Å and 5 Zr (2 at 2.76, 2 at 2.88 and 1 at 2.99 Å)", "Si3": "1 Si at 2.37 Å, 4 Cr at 2.49 Å and 1 Zr at 2.90 Å", "Si4": "4 Cr at 2.51 Å and 4 Zr (2 at 2.73 and 2 at 2.86 Å)"}, "lowest_mixture_of_other_formulas": [{"formula": "ZrSi", "space_group": "Cmcm", "share_of_atoms": 0.533, "formation_energy_eV_per_atom": -0.98, "structure_is_from": "the Materials Project"}, {"formula": "Cr5Si3", "space_group": "P6_3/mcm", "share_of_atoms": 0.381, "formation_energy_eV_per_atom": -0.216, "structure_is_by_analogy": true}, {"formula": "CrSi2", "space_group": "I4/mmm", "share_of_atoms": 0.086, "formation_energy_eV_per_atom": -0.267, "structure_is_from": "the Materials Project"}], "energy_above_that_mixture_meV_per_atom": 26}, "notes_on_the_results": {"notes": ["The Cr₅Si₃ in the mixture lies 29 meV per atom below a measured form, which is in space group I4/mcm (COD 1527284).", "The CrSi₂ in the mixture lies 21 meV per atom below a measured form, which is in space group P6_422 (COD 1532201)."]}, "run_times": {"relaxation_and_ground_state": ["The learned potential PET-OMat, first guess at the structure, which DFT may not use (30 atoms): 15 s on 4 vCPUs (Intel Xeon).", "r²SCAN single point, 2 runs (30 atoms, 24 k-points, spin-polarised): 33 to 43 s each on 4 vCPUs (AMD EPYC).", "r²SCAN single point, 32 runs: from 10 s (30 atoms, 135 k-points, light settings) to 3.1 min (60 atoms, 80 k-points, spin-polarised, light settings) on 16 vCPUs, summing to 25 min.", "r²SCAN relaxation, 8 runs (spin-polarised): from 21 s (30 atoms, 81 k-points, 5 steps) to 2.2 min (60 atoms, 48 k-points, 9 steps) on 16 vCPUs (AMD EPYC), summing to 9.2 min.", "r²SCAN single point, 12 runs (spin-polarised, light settings): from 1.9 min to 9.1 min (both of those: 30 atoms, 135 k-points) on 16 vCPUs (AMD EPYC), summing to 50 min.", "r²SCAN single point, 7 runs (spin-polarised, light settings): from 4.9 min (30 atoms, 135 k-points) to 41 min (60 atoms, 96 k-points) on 32 vCPUs, summing to 74 min.", "r²SCAN single point, with its SCF unconverged (30 atoms, 135 k-points, spin-polarised, light settings): 12 min on 16 vCPUs (AMD EPYC).", "r²SCAN single point with band energies (60 atoms, 108 k-points, bands at 45 k-points, spin-polarised): 3.3 min on 16 vCPUs (AMD EPYC).", "Together these used 66 vCPU-hours."]}}